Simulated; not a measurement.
{"material": "amorphous SiO₂/largely crystalline HfO₂ with an oxide layer of 75% Y and 25% Rb", "family": "dipole layers between amorphous silica and largely crystalline hafnia", "design": {"dopant": "Y", "codopant": "Rb", "share": 25}, "added_cations_1e14_per_cm2": {"Rb": 1.81, "Y": 5.44}, "method": "Learned potentials made this structure. NEP89 quenched the two films, and PET-MAD relaxed them, and then, with every mass set to 25 u, melted the middle of the stack at 5000 K, held it at 3200 K for 4.5 ps, cooled it to 1400 K in 9 ps and then to 100 K, and relaxed it. r²SCAN at 500 eV (PAW, Γ point, dipole correction) then relaxed it for up to 12 steps, towards 0.12 eV/Å. Atoms tagged 0 stayed where the potentials put them, and those tagged 2 moved as one body. The undoped stacks' and crystalline oxides' values were calculated beforehand in the DFT code, with the same PAW files. A threshold shift is the vacuum step of a blank, which is the same stack with a layer of HfO₂, less this stack's.", "check_against_measurements": "This method missed its check: for six elements, differences between mean shifts were 0.32 V off, where 0.25 was allowed and predicting no change gives 0.44. That supports a large change's direction, and not its size. The other quantities are unchecked. No measured shift was compared for Rb. Measured with Y alone, in other stacks: −0.14 V for 0.1 nm of its oxide, and −0.22 V for 0.7 nm (Zheng et al., IEEE Transactions on Electron Devices, 2022).", "limits": "There is no silicon channel, gate metal or fixed charge, and the layer was put at the interface by hand. The potentials have no explicit long-range electrostatics. PET-MAD's energies favour large dipoles more than r²SCAN's do, so it probably exaggerates differences between layers. The slab's free faces can set its gap. The melt's height is fixed by an assumed volume for each oxide, which the added thickness mostly repeats.", "note": "This is one small glass. Its step scatters from glass to glass by 0.6 to 1.2 V, depending on the layer, so only the mean of many is a prediction. A state's shares are as the DFT code divides it among the atoms, and another division would give other shares.", "zero_of_the_shifts": "The blank only adds HfO₂ to HfO₂, which should shift nothing, yet its vacuum step lies 0.26 ± 0.05 V from that of the stack with no layer, for an unknown cause. So the zero of these shifts is unsure by about that much, and those from the blank were mostly more negative than the measured ones.", "threshold_shift_of_all_cells_V": {"mean": -1.014, "standard_error": 0.09, "cells": 125, "mean_from_the_stack_with_no_layer": -0.749}, "r2SCAN": {"vacuum_step_hafnia_less_silica_eV": 0.145, "slab_gap_eV": 3.978, "highest_filled_state_shares": {"Si": 0.01, "O": 0.95, "Hf": 0.0, "Y": 0.03, "Rb": 0.0}, "lowest_empty_state_shares": {"Si": 0.09, "O": 0.56, "Hf": 0.21, "Y": 0.13, "Rb": 0.01}, "threshold_shift_V": -1.772, "largest_force_left_eV_per_angstrom": 0.593, "dopants": {"Rb": {"effective_coordination_number": 7.06, "oxygen_bond_angstrom": 2.858, "share_of_its_oxygens_on_Si": 0.79, "share_of_its_oxygens_on_Hf": 0.21}, "Y": {"effective_coordination_number": 5.09, "oxygen_bond_angstrom": 2.234, "share_of_its_oxygens_on_Si": 0.48, "share_of_its_oxygens_on_Hf": 0.48}}, "Si_O_Si_bridges": 43, "oxygens_on_one_Si": 11, "O_O_bonds": 0}, "structure_from_the_learned_potentials": {"cell_angstrom": [10.5, 10.5, 29.0], "elements": "Si Si O O Si O O Si O Si Si Si O O O O Si Si O O O O Si O O O O O Si O Si O O O O O Si O Si O Si O O O O O O O O O Si O Si Si Si Si O Si O O O O O Si Si O O O O O O Si O O O O O O Hf O O O O O Hf O O Hf O Hf O O Hf O O O Hf Hf O Hf Hf O O Hf O O O O Hf Hf O Hf Hf Hf O O O O Hf O O O O O O O Hf O Hf Hf O O Hf O O O O Hf Hf Hf O Hf O O O Y O O O Rb Y O Y Y O Rb Y O O Y O O", "tags": "100111101110010111010010101001011010100111000111111010001110000100111010112212212112222221111121121222211212222121211112221111112122212121211122111111111111111111", "positions_angstrom": [[8.483, 4.767, 11.803], [10.06, 7.42, 6.199], [2.42, 7.739, 7.337], [3.757, 8.175, 9.721], [7.605, 10.324, 14.957], [0.799, 3.616, 9.411], [7.742, 4.99, 10.358], [6.4, 3.985, 6.745], [5.321, 10.146, 10.11], [1.144, 1.534, 11.655], [8.618, 1.922, 11.159], [7.18, 6.887, 5.892], [9.618, 8.591, 7.25], [10.079, 9.292, 12.477], [2.889, 2.609, 8.261], [0.793, 9.352, 9.906], [0.963, 4.282, 10.915], [7.485, 3.669, 9.461], [6.654, 5.325, 5.802], [1.778, 5.896, 13.952], [2.307, 5.9, 5.541], [6.117, 7.909, 5.162], [4.881, 3.212, 11.125], [0.992, 3.598, 6.735], [6.18, 2.94, 10.126], [8.722, 7.001, 5.333], [1.6, 7.815, 12.025], [6.251, 1.048, 8.309], [8.091, 9.01, 7.615], [4.197, 1.816, 11.703], [3.432, 8.661, 8.187], [1.968, 1.058, 10.354], [1.431, 3.083, 11.923], [0.709, 1.144, 8.182], [5.3, 3.972, 12.482], [4.889, 4.062, 7.314], [2.352, 6.436, 12.507], [2.571, 5.163, 8.016], [4.986, 8.916, 5.787], [3.93, 6.593, 12.726], [1.526, 0.078, 9.145], [9.615, 7.495, 10.779], [0.806, 8.001, 5.294], [0.138, 6.085, 6.959], [6.625, 2.439, 6.164], [7.338, 9.156, 13.87], [7.537, 0.721, 10.947], [2.019, 5.45, 11.215], [10.046, 1.326, 11.575], [8.682, 2.599, 9.656], [4.709, 8.876, 10.916], [2.778, 10.134, 8.18], [0.3, 8.453, 11.252], [1.266, 2.675, 8.07], [3.678, 4.028, 8.381], [6.469, 0.862, 6.684], [5.943, 7.977, 11.396], [3.537, 0.578, 12.612], [7.845, 5.853, 12.809], [7.447, 4.266, 7.944], [7.717, 10.283, 6.628], [4.834, 8.659, 7.393], [3.55, 8.438, 5.1], [6.724, 0.181, 9.617], [1.484, 5.181, 6.79], [7.299, 7.582, 7.378], [4.066, 4.11, 9.974], [7.733, 9.48, 9.117], [7.152, 1.331, 14.506], [5.354, 0.035, 5.759], [3.792, 9.605, 12.02], [2.321, 7.546, 5.722], [6.748, 9.753, 18.926], [7.933, 1.015, 20.259], [3.632, 4.408, 23.849], [6.077, 7.902, 23.896], [1.286, 0.715, 15.915], [6.397, 6.15, 22.084], [7.514, 0.902, 22.364], [10.034, 0.021, 18.768], [3.676, 6.147, 21.888], [10.363, 7.599, 15.528], [4.61, 9.364, 17.8], [8.931, 9.65, 21.888], [7.514, 4.401, 22.37], [8.885, 7.902, 23.845], [3.631, 0.903, 23.84], [2.266, 7.899, 22.366], [6.072, 0.898, 23.889], [0.804, 4.507, 18.376], [10.048, 2.746, 18.02], [4.792, 1.595, 16.542], [8.579, 9.615, 19.689], [8.188, 5.247, 17.985], [8.879, 0.904, 23.841], [2.934, 7.914, 20.059], [9.091, 6.703, 16.849], [10.179, 6.15, 23.473], [4.744, 1.139, 19.389], [2.266, 4.401, 22.37], [4.93, 9.648, 23.468], [6.396, 2.652, 22.082], [1.151, 9.651, 22.086], [0.866, 1.104, 17.82], [10.359, 6.502, 18.635], [6.076, 4.397, 23.9], [0.187, 5.168, 16.48], [8.924, 2.655, 21.888], [4.928, 6.149, 23.476], [2.262, 0.902, 22.369], [3.675, 2.658, 21.89], [8.842, 5.975, 19.823], [7.517, 7.9, 22.37], [3.456, 2.722, 19.728], [1.146, 6.15, 22.079], [6.677, 9.982, 16.305], [7.538, 4.383, 20.28], [7.927, 7.757, 20.337], [8.621, 2.814, 19.566], [8.883, 4.408, 23.846], [3.678, 9.648, 21.884], [1.145, 2.651, 22.079], [2.381, 0.938, 20.302], [5.575, 4.472, 15.336], [2.471, 5.896, 17.691], [8.459, 8.248, 17.921], [1.602, 6.595, 15.795], [4.649, 4.206, 19.048], [10.178, 9.65, 23.475], [3.606, 6.091, 19.376], [0.827, 7.898, 23.896], [0.822, 0.902, 23.898], [4.928, 2.651, 23.475], [2.1, 2.77, 18.221], [0.826, 4.398, 23.896], [10.086, 4.305, 19.979], [3.635, 7.901, 23.838], [3.513, 9.835, 19.582], [10.176, 2.651, 23.473], [6.402, 8.254, 17.534], [1.876, 0.693, 12.837], [6.073, 0.926, 17.903], [6.402, 9.649, 22.076], [8.925, 6.152, 21.888], [2.277, 10.192, 18.101], [8.042, 8.187, 12.136], [7.157, 2.587, 18.058], [7.103, 6.848, 16.162], [2.34, 4.547, 20.152], [9.593, 2.842, 15.075], [5.382, 2.41, 14.58], [4.073, 0.689, 14.103], [3.382, 10.258, 16.152], [6.15, 4.723, 17.505], [8.215, 3.148, 12.183], [5.738, 6.392, 9.24], [0.428, 9.559, 14.575], [10.056, 4.798, 11.526], [2.362, 8.43, 15.427], [5.686, 5.838, 13.664], [5.337, 6.703, 18.417], [9.168, 10.43, 15.339]]}, "structure_after_r2SCAN": {"cell_angstrom": [10.5, 10.5, 29.0], "elements": "Si Si O O Si O O Si O Si Si Si O O O O Si Si O O O O Si O O O O O Si O Si O O O O O Si O Si O Si O O O O O O O O O Si O Si Si Si Si O Si O O O O O Si Si O O O O O O Si O O O O O O Hf O O O O O Hf O O Hf O Hf O O Hf O O O Hf Hf O Hf Hf O O Hf O O O O Hf Hf O Hf Hf Hf O O O O Hf O O O O O O O Hf O Hf Hf O O Hf O O O O Hf Hf Hf O Hf O O O Y O O O Rb Y O Y Y O Rb Y O O Y O O", "tags": "100111101110010111010010101001011010100111000111111010001110000100111010112212212112222221111121121222211212222121211112221111112122212121211122111111111111111111", "positions_angstrom": [[8.551, 4.841, 11.771], [10.06, 7.42, 6.199], [2.42, 7.739, 7.337], [3.756, 8.114, 9.686], [7.457, 10.954, 14.599], [0.775, 3.638, 9.371], [7.904, 5.079, 10.29], [6.4, 3.985, 6.745], [5.418, 9.85, 10.156], [1.222, 1.646, 11.59], [8.644, 1.974, 11.084], [7.18, 6.887, 5.892], [9.618, 8.591, 7.25], [10.014, 9.554, 12.211], [2.889, 2.609, 8.261], [0.6, 9.373, 9.663], [1.005, 4.367, 10.831], [7.58, 3.736, 9.451], [6.654, 5.325, 5.802], [2.127, 6.188, 13.585], [2.307, 5.9, 5.541], [6.117, 7.909, 5.162], [4.925, 3.336, 11.026], [0.992, 3.598, 6.735], [6.235, 3.092, 10.078], [8.722, 7.001, 5.333], [1.47, 8.001, 11.704], [6.251, 1.048, 8.309], [8.091, 9.01, 7.615], [4.268, 1.907, 11.484], [3.432, 8.661, 8.187], [1.962, 0.985, 10.328], [1.621, 3.189, 11.777], [0.709, 1.144, 8.182], [5.205, 4.216, 12.335], [4.889, 4.062, 7.314], [2.384, 6.734, 12.061], [2.571, 5.163, 8.016], [4.986, 8.916, 5.787], [3.957, 7.165, 12.006], [1.499, 0.061, 9.09], [9.402, 7.571, 10.799], [0.806, 8.001, 5.294], [0.138, 6.085, 6.959], [6.625, 2.439, 6.164], [7.249, 9.923, 13.401], [7.538, 0.821, 10.849], [2.02, 5.6, 10.935], [10.114, 1.53, 11.585], [8.752, 2.64, 9.582], [4.668, 8.601, 11.086], [2.778, 10.134, 8.18], [0.103, 8.583, 11.039], [1.266, 2.675, 8.07], [3.678, 4.028, 8.381], [6.469, 0.862, 6.684], [6.107, 7.91, 11.603], [3.66, 0.692, 12.441], [7.891, 5.833, 12.845], [7.447, 4.266, 7.944], [7.717, 10.283, 6.628], [4.834, 8.659, 7.393], [3.55, 8.438, 5.1], [6.697, 0.105, 9.628], [1.484, 5.181, 6.79], [7.299, 7.582, 7.378], [4.073, 4.208, 9.927], [7.792, 9.503, 9.096], [7.047, 1.997, 14.305], [5.354, 0.035, 5.759], [3.821, 9.679, 11.991], [2.321, 7.546, 5.722], [6.371, 9.989, 18.361], [7.406, 1.397, 19.466], [3.221, 4.807, 23.091], [5.666, 8.301, 23.139], [1.133, 1.23, 15.512], [5.986, 6.549, 21.327], [7.103, 1.301, 21.607], [9.661, 0.621, 18.266], [3.265, 6.546, 21.131], [10.096, 7.941, 14.675], [4.312, 9.734, 17.198], [8.52, 10.049, 21.13], [7.103, 4.8, 21.613], [8.474, 8.302, 23.088], [3.22, 1.302, 23.082], [1.854, 8.298, 21.609], [5.661, 1.297, 23.132], [0.558, 4.938, 17.749], [9.863, 3.18, 17.446], [4.482, 2.119, 16.306], [8.239, 9.981, 18.991], [7.866, 5.788, 17.18], [8.467, 1.303, 23.083], [2.57, 8.28, 19.399], [8.849, 7.163, 16.088], [9.768, 6.549, 22.716], [4.417, 1.453, 18.94], [1.854, 4.8, 21.613], [4.519, 10.047, 22.71], [5.985, 3.051, 21.325], [0.74, 10.05, 21.329], [0.705, 1.52, 17.472], [10.065, 6.977, 17.916], [5.665, 4.796, 23.142], [-0.042, 5.63, 15.826], [8.513, 3.054, 21.131], [4.517, 6.548, 22.718], [1.851, 1.301, 21.611], [3.264, 3.057, 21.132], [8.532, 6.393, 19.062], [7.106, 8.299, 21.612], [3.195, 3.11, 19.017], [0.735, 6.549, 21.322], [6.439, 10.531, 15.864], [7.22, 4.77, 19.472], [7.589, 8.127, 19.594], [8.399, 3.163, 18.907], [8.472, 4.807, 23.088], [3.267, 10.047, 21.126], [0.734, 3.05, 21.321], [1.905, 1.394, 19.464], [5.334, 4.942, 15.05], [2.234, 6.321, 17.066], [8.172, 8.696, 17.184], [1.425, 7.004, 15.246], [4.393, 4.653, 18.67], [9.766, 10.048, 22.718], [3.343, 6.505, 18.767], [0.416, 8.297, 23.138], [0.41, 1.301, 23.14], [4.516, 3.05, 22.718], [1.898, 3.264, 17.501], [0.414, 4.797, 23.139], [9.772, 4.78, 19.31], [3.223, 8.3, 23.081], [3.177, 10.167, 18.909], [9.765, 3.05, 22.716], [6.11, 8.659, 16.827], [1.99, 0.845, 12.776], [5.862, 1.304, 17.529], [5.99, 10.048, 21.319], [8.513, 6.551, 21.13], [1.863, 10.335, 17.511], [8.113, 8.266, 12.493], [6.968, 2.981, 17.431], [6.906, 7.509, 15.149], [1.987, 4.958, 19.436], [9.546, 3.244, 14.665], [5.187, 2.881, 14.352], [4.256, 0.938, 13.886], [3.12, 10.73, 15.656], [5.898, 4.973, 17.158], [8.219, 3.225, 12.056], [5.867, 6.453, 9.272], [0.245, 10.06, 14.242], [10.154, 4.843, 11.586], [2.075, 8.872, 14.966], [5.64, 6.206, 13.379], [5.067, 7.092, 17.724], [9.002, 10.939, 15.072]]}, "run_times": ["melt and quench of 2 cells with the learned potential PET-MAD, 64 runs (162 atoms): 2,376 to 4,956 s each on 4 vCPUs (AMD EPYC, Intel Xeon).", "r²SCAN relaxation, 126 runs (162 atoms): 130 to 880 s each on 16 vCPUs (AMD EPYC, Intel Xeon).", "HSE06 single point, 4 runs (162 atoms): 788 to 1,684 s each on 16 vCPUs (Intel Xeon)."]}